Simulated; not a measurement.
{"formula": "LuRh2", "space_group": "Fd-3m", "property": "relaxed structure and ground state", "method": {"name": "PBE0", "program": "dft", "in_general": "The crystal is relaxed with density functional theory in a plane-wave PAW code, using PBE0, a hybrid functional with a quarter of exact exchange, with spin. DFT starts from a learned potential's guess (PET-MAD or PET-OMat) where that lies near the starting structure, and from the starting structure too where the guess goes far. A few collinear magnetic orders are tried wherever a moment survives, and the relaxation keeps the starting symmetry unless such an order lowers it. All this is at 0 K, for perfectly ordered crystals, without zero-point energy, spin–orbit coupling, a Hubbard U or long-range dispersion forces. Here r²SCAN relaxes each crystal first and searches its magnetic orders. PBE0 then relaxes it again on a coarser k-mesh, and its energy is corrected to the usual mesh by the change that r²SCAN shows between the two. In HSE06, where we tested it, that leaves an error of about 2 meV per atom in an insulator, and up to 20 in a metal. Where both functionals give a crystal no moments and a gap of over 0.15 eV, and r²SCAN shows that the coarser mesh displaces its structure, that is corrected in the same way."}, "notes": ["PBE0 began from r²SCAN's result, and ran on a coarser k-mesh. Its energy is corrected to the usual mesh by the change that r²SCAN shows between the two, which in a metal leaves it uncertain by 5 to 20 meV per atom."], "structure": {"origin_choice": 2, "cell": {"a": 7.41}, "sites": [["Lu", "8a", 0.125, 0.125, 0.125], ["Rh", "16d", 0.5, 0.5, 0.5]], "relaxed_in": "PBE0", "starting_structure": "a measured one from the Crystallography Open Database", "before_relaxation": {"space_group": "Fd-3m", "origin_choice": 2, "cell": {"a": 7.416}, "sites": [["Lu", "8a", 0.125, 0.125, 0.125], ["Rh", "16d", 0.5, 0.5, 0.5]]}}, "values": {"volume_Å3_per_atom": 16.95, "density_g_per_cm3": 12.43, "formation_energy_eV_per_atom": -0.868, "band_gap_eV": 0.0, "magnetic_order": "none"}, "measured": ["Measured at an unlisted temperature: a = 7.416 Å (Transactions of the Metallurgical Society of AIME 236, 1509, 1966; COD 1537888). The relaxed volume is 0.2% smaller."], "notes_on_the_results": {"notes": ["Relaxed LuRh₂: space group Fd-3m, 6 atoms in the primitive cell, 16.95 Å³ per atom, 12.43 g/cm³", "Neighbours: Lu has 12 Rh at 3.07 Å and 4 Lu at 3.21 Å. Rh has 6 Rh at 2.62 Å and 6 Lu at 3.07 Å [icosahedron].", "Formation energy: −0.868 eV per atom, from hcp Lu (space group P6_3/mmc, ferromagnetic in the lowest state that our search found in PBE0, unlike the real metal) and fcc Rh (space group Fm-3m).", "Magnetism: no moments. No lower state with moments came from a search in r²SCAN, or from a start with high spins in PBE0.", "r²SCAN had relaxed the crystal to 16.99 Å³ per atom.", "Band gap (PBE0): none, so it is a metal."]}, "run_times": {"this_calculation": ["r²SCAN single point, 7 runs (6 atoms): from 3 s (7×7×7 k-mesh, light settings) to 11 s (1,024 k-points) on 4 vCPUs, summing to 47 s.", "r²SCAN relaxation (6 atoms, 7×7×7 k-mesh, 4 steps): 4 s on 4 vCPUs (AMD EPYC).", "PBE0 single point, 3 runs (6 atoms, 5×5×5 k-mesh): from 18 s to 2.2 min (spin-polarised) on 16 vCPUs (AMD EPYC), summing to 3.7 min.", "PBE0 relaxation (6 atoms, 5×5×5 k-mesh, 4 steps): 51 s on 16 vCPUs (AMD EPYC).", "Together these used 76 vCPU-minutes."]}}